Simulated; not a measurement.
{"formula": "Na2AcPuTe4", "space_group": "P2/m", "property": "Bader charges", "method": {"name": "r²SCAN+rVV10, with Bader's analysis of the density", "program": "our DFT code", "known_error": "In our tests on over 100 crystals, our DFT code's and VASP's mean charges of an element differed by 0.01 e in the median, and by about 0.3 e at most, in perchlorates, where our DFT code's match a calculation with all the electrons."}, "notes": ["A Bader charge is not an oxidation state: in a salt it's usually smaller, and in an alloy it also counts how the atoms share the space.", "Our own script averages the atoms' charges, and gives any maximum of the density on a bond between two like atoms of a non-metal or metalloid to those atoms.", "The values leave out spin–orbit coupling.", "The remaining notes are on the crystal's structure and ground state.", "A partly filled 5f shell has several states in r²SCAN, and a calculation can end in one that is up to 0.1 eV per atom above the lowest, with another gap and another ranking of the magnetic orders.", "r²SCAN+rVV10 can choose the wrong magnetic order, or give one to a crystal that really has none."], "caution": "The crystal's structure or ground state is in some doubt; see the notes after the results.", "values": {"mean_charges_e": {"Na": 0.86, "Ac": 1.9, "Pu": 1.63, "Te": -1.31}, "mean_basin_volumes_Å3": {"Na": 10.4, "Ac": 26.9, "Pu": 23.8, "Te": 51.0}}, "structure": {"cell": {"a": 7.871, "b": 4.656, "c": 8.005, "beta": 110.04}, "sites": [["Na", "1a", 0, 0, 0], ["Na", "1f", 0, 0.5, 0.5], ["Ac", "1e", 0.5, 0.5, 0], ["Pu", "1g", 0.5, 0, 0.5], ["Te", "2m", 0.2497, 0, 0.7377], ["Te", "2n", 0.2582, 0.5, 0.2649]], "relaxed_in": "r²SCAN+rVV10", "starting_structure": "a calculated one from the Alexandria database"}, "ground_state": {"method": "r²SCAN+rVV10", "program": "our DFT code", "energy_above_hull_meV_per_atom": 8, "magnetic_order": "ferromagnetic", "kind_of_order_is_decided_in_this_method": false}, "notes_on_the_results": {"notes": ["The remaining notes are on the crystal's structure and ground state.", "The ground state's moments on plutonium are the spins alone, without the orbital moments that spin–orbit coupling brings. The real moments on plutonium, and their order, may be quite different, or they may vanish.", "The magnetic order is undecided, since the lowest states are too close to rank with confidence.", "The gap depends on the order: in r²SCAN+rVV10 and on the same k-points, another state, with opposed spins and no net moment, has a gap that is 0.37 eV wider.", "In r²SCAN+rVV10, a gap as narrow as this crystal's is often half the real one, or less."]}, "run_times": {"this_property": ["Our DFT code, r²SCAN+rVV10 single point with Bader charges (8 atoms, 128 k-points, spin-polarised): 72 s on 16 vCPUs (Intel Xeon)."]}}